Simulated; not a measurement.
{"formula": "CuPtO2", "space_group": "Pmna", "property": "phonon spectrum", "method": {"name": "harmonic phonons by finite displacements in r²SCAN", "program": "The DFT code for the forces and phonopy 4.13 for the interpolation, with our own scripts for the force constants and sums", "known_error": "In our tests of r²SCAN on magnetic insulators, mostly with a U, the highest optical frequency at Γ, without any longitudinal shift, was typically 1% from the measured one and at worst 35% (17 crystals), and the entropy, which lacks the spins' part, up to 22% too low (4)."}, "notes": ["The force constants are from frozen waves at 8 distinct wavevectors, on a superlattice that is at least 8 Å across.", "The LO–TO splitting is from Born charges and ε∞ found by perturbation theory with PBEsol+U, on the crystal as relaxed in PBEsol+U, with a U of 7 eV on Cu, so the longitudinal modes and the highest frequency are less sure than the rest.", "On a superlattice under 10 Å across the displacements may be off by 5% or more, since it has few of the long waves on which they rest.", "The sums over the modes are given whether or not the crystal survives to each temperature, and leave out anharmonicity, thermal expansion and the spins' part.", "An instability between the calculated wavevectors could be missed, as could a weak one to a uniform strain.", "The Debye temperature is that of a Debye spectrum with the same mean frequency, and can lie far from the usual one, which rests on the sound waves.", "The dispersion's lines are in the reciprocal axes of the conventional cell, and run from Γ up to the wave that doubles the primitive cell. A point with * is interpolated, which is least sure for the lowest branches, and can make a real mode imaginary. At ζ = 0 the longitudinal modes have their shift for that direction. On a superlattice under 10 Å across, a low mode with * can be off by half or more, as one was in our test of HfVGe.", "Wavevectors q are in the reciprocal axes of the conventional cell.", "The values leave out spin–orbit coupling.", "The remaining notes are on the crystal's structure and ground state.", "With spin–orbit coupling a gap in r²SCAN is usually too narrow, so it needn't be nearer the real one than the gap without.", "r²SCAN can choose the wrong magnetic order, or give one to a crystal that really has none."], "caution": "The crystal's structure or ground state is in some doubt; see the notes after the results.", "values": {"has_imaginary_modes": false, "highest_frequency_cm-1": 660, "optical_frequencies_at_gamma_cm-1": [90, 136, 150, 156, 184, 193, 239, 273, 307, 333, 441, 478, 507, 528, 541, 562, 564, 566, 600, 642, 652], "frequencies_at_zone_boundary_cm-1": {"q = (1/2, 0, 0)": [54, 54, 108, 108, 116, 116, 154, 154, 212, 212, 269, 269, 467, 467, 482, 482, 501, 501, 533, 533, 611, 611, 645, 645], "q = (0, 1/2, 1/2)": [72, 72, 115, 115, 130, 130, 135, 135, 194, 194, 277, 277, 449, 449, 473, 473, 507, 507, 537, 537, 599, 599, 654, 654], "q = (0, 1/2, 0)": [75, 85, 104, 121, 125, 142, 153, 184, 192, 200, 247, 265, 435, 463, 481, 503, 505, 539, 542, 561, 570, 600, 627, 658], "q = (1/2, 1/2, 1/2)": [89, 89, 106, 106, 131, 131, 155, 155, 205, 205, 295, 295, 408, 408, 482, 482, 538, 538, 556, 556, 607, 607, 622, 622], "q = (1/2, 0, 1/2)": [97, 97, 116, 116, 136, 136, 171, 171, 185, 185, 260, 260, 467, 467, 485, 485, 517, 517, 553, 553, 593, 593, 628, 628], "q = (0, 0, 1/2)": [97, 97, 104, 104, 132, 132, 153, 153, 226, 226, 241, 241, 416, 416, 507, 507, 530, 530, 541, 541, 592, 592, 652, 652], "q = (1/2, 1/2, 0)": [109, 109, 111, 111, 139, 139, 147, 147, 222, 222, 241, 241, 437, 437, 512, 512, 520, 520, 526, 526, 618, 618, 621, 621]}, "dispersion_cm-1": {"(ζ, 0, 0)": {"ζ = 0": [0, 0, 0, 90, 136, 150, 156, 183, 197, 239, 273, 307, 333, 441, 478, 507, 530, 541, 562, 564, 566, 617, 642, 652], "ζ = 1/8*": [14, 17, 48, 92, 134, 146, 150, 182, 197, 242, 268, 301, 350, 444, 478, 503, 532, 539, 551, 557, 578, 620, 639, 653], "ζ = 1/4*": [30, 34, 93, 98, 126, 133, 137, 176, 196, 248, 254, 291, 387, 454, 478, 494, 534, 534, 536, 543, 589, 627, 631, 653], "ζ = 3/8*": [45, 49, 106, 114, 117, 126, 130, 168, 199, 234, 258, 280, 430, 467, 479, 486, 515, 518, 534, 534, 600, 622, 637, 651], "ζ = 1/2": [54, 54, 108, 108, 116, 116, 154, 154, 212, 212, 269, 269, 467, 467, 482, 482, 501, 501, 533, 533, 611, 611, 645, 645]}, "(0, ζ, 0)": {"ζ = 0": [0, 0, 0, 90, 141, 150, 163, 183, 193, 239, 273, 312, 333, 441, 478, 507, 528, 541, 562, 566, 587, 600, 642, 652], "ζ = 1/8*": [19, 28, 43, 92, 143, 150, 164, 184, 185, 234, 269, 306, 345, 445, 481, 511, 522, 537, 560, 566, 585, 599, 639, 654], "ζ = 1/4*": [40, 55, 81, 97, 145, 150, 163, 168, 190, 220, 261, 292, 375, 457, 488, 507, 521, 528, 554, 564, 581, 599, 634, 656], "ζ = 3/8*": [62, 77, 102, 110, 139, 144, 152, 178, 197, 202, 252, 274, 410, 472, 483, 498, 514, 533, 546, 562, 574, 600, 629, 658], "ζ = 1/2": [75, 85, 104, 121, 125, 142, 153, 184, 192, 200, 247, 265, 435, 463, 481, 503, 505, 539, 542, 561, 570, 600, 627, 658]}, "(0, 0, ζ)": {"ζ = 0": [0, 0, 0, 97, 136, 153, 156, 183, 193, 242, 273, 307, 333, 441, 478, 507, 528, 541, 564, 566, 588, 600, 645, 652], "ζ = 1/8*": [22, 28, 43, 99, 137, 154, 155, 176, 196, 239, 267, 301, 345, 439, 484, 509, 527, 532, 561, 573, 585, 599, 645, 653], "ζ = 1/4*": [47, 56, 82, 102, 139, 154, 157, 158, 203, 232, 254, 284, 371, 433, 499, 513, 518, 523, 553, 575, 582, 596, 647, 653], "ζ = 3/8*": [74, 80, 103, 114, 133, 139, 152, 157, 213, 230, 240, 261, 397, 426, 507, 515, 519, 521, 542, 560, 588, 594, 650, 653], "ζ = 1/2": [97, 97, 104, 104, 132, 132, 153, 153, 226, 226, 241, 241, 416, 416, 507, 507, 530, 530, 541, 541, 592, 592, 652, 652]}}, "density_of_states": {"bin_width_cm-1": 40, "percent_of_modes": [1, 3, 12, 14, 7, 5, 6, 2, 0, 1, 4, 4, 11, 13, 5, 8, 4]}, "mean_frequency_cm-1": 348, "mean_frequency_by_element_cm-1": {"Cu": 207, "Pt": 157, "O": 514}, "debye_temperature_of_the_mean_frequency_K": 668, "widest_gap_cm-1": 21, "branch_groups": [{"branches": 12, "range_cm-1": [0, 312], "kinetic_energy_percent": {"Pt": 47, "Cu": 46}}, {"branches": 12, "range_cm-1": [333, 660], "kinetic_energy_percent": {"O": 93}}], "zero_point_energy_meV_per_atom": 64.8, "vibrational_free_energy_meV_per_atom": {"50 K": 65, "100 K": 63, "200 K": 52, "298 K": 34, "600 K": -57, "1000 K": -234}, "vibrational_entropy_J_per_K_mol_atoms": {"50 K": 1.7, "100 K": 6.0, "200 K": 14.2, "298 K": 21.0, "600 K": 36.0, "1000 K": 48.2}, "isochoric_heat_capacity_J_per_K_mol_atoms": {"50 K": 3.8, "100 K": 8.7, "200 K": 15.2, "298 K": 19.1, "600 K": 23.2, "1000 K": 24.3}, "isochoric_specific_heat_at_298_K_J_per_g_K": 0.263, "mean_on_site_force_constant_N_per_m": {"Cu": 204, "Pt": 419, "O": 263}, "rms_displacement_along_one_axis_at_298_K_Å": {"Cu": 0.078, "Pt": 0.061, "O": 0.073}, "rms_displacement_along_one_axis_at_0_K_Å": {"Cu": 0.041, "Pt": 0.027, "O": 0.049}, "rms_displacement_by_axis_at_298_K_Å": {"Cu": {"a": 0.064, "b": 0.084, "c": 0.084}, "Pt": {"a": 0.055, "b": 0.065, "c": 0.063}, "O": {"a": 0.065, "b": 0.076, "c": 0.077}}}, "structure": {"cell": {"a": 5.236, "b": 4.231, "c": 4.254}, "sites": [["Cu", "2a", 0, 0, 0], ["Pt", "2c", 0.5, 0.5, 0], ["O", "4g", 0.25, 0.2363, 0.25]], "relaxed_in": "r²SCAN", "starting_structure": "a calculated one from the Materials Project"}, "ground_state": {"method": "r²SCAN", "program": "dft", "energy_above_hull_meV_per_atom": 0, "magnetic_order": "antiferromagnetic"}, "notes_on_the_results": {"notes": ["The optical frequencies at Γ are without the shift of the longitudinal modes, which takes none above the highest.", "The zone's boundary is listed only where a wave doubles the cell. The softest mode there has 63% of its kinetic energy on Pt, 20% on Cu and 17% on O. O moves furthest.", "The forces are those of its calculated antiferromagnetic order at 0 K.", "The remaining notes are on the crystal's structure and ground state.", "Without a U, the gap in r²SCAN of a compound with moments on an open d shell can be several times too narrow."]}, "run_times": {"this_property": ["r²SCAN single point, 40 runs (spin-polarised): from 22 s (16 atoms, 288 k-points) to 2.3 min (32 atoms, 144 k-points) on 16 vCPUs (AMD EPYC), summing to 60 min.", "PBEsol+U single point, 6 runs (16 atoms, spin-polarised): from 9 s (36 k-points, light settings) to 43 s (256 k-points) on 4 vCPUs (AMD EPYC), summing to 2.0 min.", "PBEsol+U search for the lowest filling of the orbitals, 2 runs (16 atoms, 18 k-points, spin-polarised, light settings): 7 to 12 s each on 4 vCPUs (AMD EPYC).", "PBEsol+U relaxation (16 atoms, 108 k-points, spin-polarised, 5 steps): 15 s on 16 vCPUs (AMD EPYC).", "PBEsol+U single point with band energies, 2 runs (16 atoms, 210 k-points, spin-polarised): 12 s (bands at 28 k-points) and 22 s (bands at 137 k-points) on 16 vCPUs (AMD EPYC).", "PBEsol+U DFPT permittivity and Born charges with their ground state (16 atoms, 210 k-points, further k-points of its own for the field's response, spin-polarised): 2.0 min on 16 vCPUs (AMD EPYC).", "phonopy, phonon spectrum and thermal properties from given force constants (8 atoms): 2 s on 4 vCPUs (AMD EPYC).", "phonopy, phonon density of states from given force constants (8 atoms): 2 s on 4 vCPUs (AMD EPYC).", "phonopy, phonon dispersion from given force constants (8 atoms): 2 s on 4 vCPUs (AMD EPYC).", "Together these used 17 vCPU-hours."]}}